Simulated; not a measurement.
{"formula": "Pd2In2Al", "space_group": "P-3m1", "property": "orbital make-up of the electronic states", "method": {"name": "r²SCAN, with Löwdin's projections of the states", "program": "our DFT code", "known_error": "In our tests on 61 crystals, our DFT code and VASP agreed within 0.05 eV on a centre and 1 point on a share nine times in ten, but another choice of orbitals often changes a share by 10 to 60% of itself, and typically moves a centre by 0.1 eV, or by 0.3 for an early metal's d and 0.7 for a metal's p."}, "notes": ["Our DFT code projects the states on free atoms' orbitals, made orthogonal by Löwdin's method, and our own script averages over energy, so counts and shares are approximate.", "A shell's centre is the mean energy of the middle 80% of its filled states, over all its element's atoms, and its marks are the means around their 10% and 90% points. Its count includes its share of the bonds, so a formally empty shell has one too.", "Energies are from the Fermi level, and states are counted down to −12 eV, or −17 for In 5s, In 5p and Al 3p. A shell may have gaps between its marks, so its centre is a mean and needn't be a level. Weight in a distant band can pull a mark far out, and the centre too.", "Densities of states are of both spins, and are converged to about 5%, except beside narrow peaks and in dips. Those at the Fermi level are averaged over about 0.1 eV, so beside a steep edge they take in its tail.", "The rest of the states lies in shells that aren't named, such as most elements' outer s, or in no orbital, as between the atoms. Most metals' empty p shells aren't projected on, so their neighbours' counts and shares take in part of that weight.", "These states are calculated without spin–orbit coupling, which would split In 5p."], "values": {"filled_shells": {"Pd 4d": {"electrons_per_atom": 9.3, "centre_eV": -3.78, "lower_mark_eV": -5.5, "upper_mark_eV": -2.3}, "In 5s": {"electrons_per_atom": 1.0, "centre_eV": -6.46, "lower_mark_eV": -9.0, "upper_mark_eV": -2.1}, "In 5p": {"electrons_per_atom": 2.1, "centre_eV": -3.58, "lower_mark_eV": -7.6, "upper_mark_eV": -0.8}, "Al 3p": {"electrons_per_atom": 2.0, "centre_eV": -3.82, "lower_mark_eV": -7.6, "upper_mark_eV": -0.7}}, "states_at_the_fermi_level_per_eV_per_atom": 0.24, "mean_states_per_eV_per_atom_in_ranges_from_the_fermi_level": {"−1.5 to 0 eV": 0.35, "−0.3 to 0 eV": 0.24, "0 to 0.3 eV": 0.22, "0 to 1.5 eV": 0.25}, "shares_at_the_fermi_level_percent": {"In 5p": 37, "Pd 4d": 24, "Al 3p": 21, "In 5s": 6, "the rest": 10}, "states_at_the_fermi_level_per_eV_per_atom_of_its_element": {"Pd 4d": 0.15, "In 5s": 0.038, "In 5p": 0.22, "Al 3p": 0.25}}, "structure": {"cell": {"a": 4.368, "c": 5.58}, "sites": [["Pd", "2d", "1/3", "2/3", 0.1386], ["In", "2d", "1/3", "2/3", 0.6437], ["Al", "1a", 0, 0, 0]], "relaxed_in": "r²SCAN", "starting_structure": "a calculated one from the Open Quantum Materials Database"}, "ground_state": {"method": "r²SCAN", "program": "our DFT code", "energy_above_hull_meV_per_atom": 39, "magnetic_order": "none"}, "notes_on_the_results": {"notes": ["Within 1.5 eV of the Fermi level the density of states, per eV and atom and averaged over about 0.1 eV, is highest (0.52) at −1.25 eV. Within 1.5 eV of the Fermi level it is lowest (0.20) at +0.80 eV."]}, "run_times": {"this_property": ["Our DFT code, r²SCAN single point with density of states (5 atoms, 567 k-points, 3,468-point k-mesh for the density of states): 21 s on 4 vCPUs (AMD EPYC)."]}}